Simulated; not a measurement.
{"material": "amorphous SiO₂/largely crystalline HfO₂ with an oxide layer of 75% Th and 25% Mg", "family": "dipole layers between amorphous silica and largely crystalline hafnia", "design": {"dopant": "Th", "codopant": "Mg", "share": 25}, "added_cations_1e14_per_cm2": {"Mg": 1.81, "Th": 5.44}, "method": "Learned potentials made this structure. NEP89 quenched the two films, and PET-MAD relaxed them, and then, with every mass set to 25 u, melted the middle of the stack at 5000 K, held it at 3200 K for 4.5 ps, cooled it to 1400 K in 9 ps and then to 100 K, and relaxed it. r²SCAN at 500 eV (PAW, Γ point, dipole correction) then relaxed it for up to 12 steps, towards 0.12 eV/Å. Atoms tagged 0 stayed where the potentials put them, and those tagged 2 moved as one body. The undoped stacks' and crystalline oxides' values were calculated beforehand in the DFT code, with the same PAW files. A threshold shift is the vacuum step of a blank, which is the same stack with a layer of HfO₂, less this stack's.", "check_against_measurements": "This method missed its check: for six elements, differences between mean shifts were 0.32 V off, where 0.25 was allowed and predicting no change gives 0.44. That supports a large change's direction, and not its size. The other quantities are unchecked. No measured shift was compared for Th.", "limits": "There is no silicon channel, gate metal or fixed charge, and the layer was put at the interface by hand. The potentials have no explicit long-range electrostatics. PET-MAD's energies favour large dipoles more than r²SCAN's do, so it probably exaggerates differences between layers. The slab's free faces can set its gap. The melt's height is fixed by an assumed volume for each oxide, which the added thickness mostly repeats.", "note": "This is one small glass. Its step scatters from glass to glass by 0.6 to 1.2 V, depending on the layer, so only the mean of many is a prediction. A state's shares are as the DFT code divides it among the atoms, and another division would give other shares.", "zero_of_the_shifts": "The blank only adds HfO₂ to HfO₂, which should shift nothing, yet its vacuum step lies 0.26 ± 0.05 V from that of the stack with no layer, for an unknown cause. So the zero of these shifts is unsure by about that much, and those from the blank were mostly more negative than the measured ones.", "threshold_shift_of_all_cells_V": {"mean": -0.426, "standard_error": 0.066, "cells": 126, "mean_from_the_stack_with_no_layer": -0.151}, "r2SCAN": {"vacuum_step_hafnia_less_silica_eV": -1.331, "slab_gap_eV": 4.14, "highest_filled_state_shares": {"O": 0.92, "Si": 0.01, "Hf": 0.01, "Th": 0.05, "Mg": 0.0}, "lowest_empty_state_shares": {"O": 0.4, "Si": 0.0, "Hf": 0.6, "Th": 0.0, "Mg": 0.0}, "threshold_shift_V": 0.363, "largest_force_left_eV_per_angstrom": 0.107, "dopants": {"Mg": {"effective_coordination_number": 4.78, "oxygen_bond_angstrom": 2.088, "share_of_its_oxygens_on_Si": 0.73, "share_of_its_oxygens_on_Hf": 0.45}, "Th": {"effective_coordination_number": 5.8, "oxygen_bond_angstrom": 2.334, "share_of_its_oxygens_on_Si": 0.52, "share_of_its_oxygens_on_Hf": 0.55}}, "Si_O_Si_bridges": 38, "oxygens_on_one_Si": 20, "O_O_bonds": 0}, "structure_from_the_learned_potentials": {"cell_angstrom": [10.5, 10.5, 29.0], "elements": "O O O Si O O Si O O Si Si Si O O Si Si O Si O Si O Si Si Si O O Si O Si O O O Si Si O O Si O O Si O O Si O O O O O O O O O O Si O Si Si O O Si O O O O O O O O Si O O O O Hf Hf O O O O O O O O Hf Hf O O Hf O O O Hf O O O O Hf Hf O O O O Hf O Hf O O O Hf O Hf Hf O O O O O Hf Hf Hf O O O Hf Hf O O Hf O Hf O O O Hf O Hf O O O O Hf O Hf O O Th Th O Th O O O O Th Mg O O O Mg O Th O O O O Th", "tags": "0110111100111100010000100000110111010111101111010000110011100111100010102121122122212112121111111122221112222122121112211221221112222211211222111111111111111111111111", "positions_angstrom": [[9.99, 1.163, 5.266], [7.254, 0.833, 11.145], [6.752, 9.539, 13.215], [6.334, 0.602, 7.055], [9.982, 7.935, 9.185], [7.28, 3.979, 18.351], [4.508, 4.183, 13.685], [0.707, 8.394, 11.382], [8.33, 4.993, 7.758], [7.31, 4.896, 9.022], [0.327, 2.912, 9.086], [4.458, 8.544, 9.863], [7.954, 8.907, 10.445], [1.746, 2.568, 9.94], [10.016, 8.405, 7.646], [2.273, 7.023, 6.876], [2.165, 5.665, 5.978], [5.663, 9.288, 14.365], [5.89, 4.426, 8.342], [10.462, 2.546, 6.055], [2.137, 4.033, 8.047], [7.879, 7.685, 5.832], [0.543, 6.768, 11.58], [8.198, 4.75, 6.141], [9.816, 9.944, 7.145], [5.176, 10.099, 6.503], [4.969, 8.501, 6.725], [7.59, 0.715, 6.037], [1.141, 10.27, 15.169], [7.444, 6.484, 9.529], [8.616, 7.689, 7.27], [7.489, 2.28, 13.666], [0.89, 1.91, 11.189], [8.627, 7.462, 10.01], [2.608, 6.528, 8.401], [7.672, 3.988, 10.263], [9.007, 10.452, 5.82], [1.552, 5.925, 10.606], [4.889, 7.903, 13.786], [6.93, 10.231, 10.056], [2.862, 8.981, 12.655], [3.49, 7.952, 6.281], [5.066, 6.83, 12.471], [9.394, 6.698, 11.282], [9.982, 2.138, 10.305], [3.28, 3.377, 14.416], [8.546, 9.016, 5.069], [8.141, 5.532, 16.145], [6.987, 0.029, 8.42], [0.841, 7.789, 6.925], [8.214, 6.169, 5.298], [1.482, 3.083, 5.694], [4.64, 7.359, 10.983], [8.326, 1.737, 14.91], [6.249, 7.796, 5.987], [5.566, 3.624, 6.943], [1.64, 5.297, 9.083], [3.979, 5.67, 13.01], [1.311, 0.351, 11.396], [2.477, 4.132, 6.462], [10.492, 2.224, 7.637], [9.345, 4.651, 13.646], [5.399, 9.763, 10.35], [2.916, 9.099, 10.004], [5.678, 4.644, 14.734], [5.664, 2.043, 7.256], [4.088, 3.887, 6.315], [4.992, 8.235, 8.314], [2.023, 9.382, 11.361], [6.736, 4.058, 5.894], [0.137, 4.57, 9.115], [9.41, 3.754, 5.711], [3.659, 0.382, 21.918], [6.546, 2.086, 18.228], [2.247, 5.639, 22.402], [2.416, 7.252, 18.355], [7.255, 7.434, 18.142], [8.868, 2.141, 23.882], [8.87, 9.136, 23.883], [7.572, 5.618, 20.384], [1.132, 0.39, 22.117], [6.383, 3.891, 22.118], [0.81, 9.14, 23.929], [6.43, 9.233, 17.876], [10.163, 0.389, 23.51], [2.507, 2.178, 20.25], [5.103, 3.101, 17.115], [2.248, 9.139, 22.403], [5.226, 0.501, 17.826], [8.868, 5.641, 23.885], [2.691, 0.608, 18.171], [8.81, 4.107, 19.642], [5.052, 2.222, 19.752], [5.279, 3.242, 12.602], [2.482, 9.511, 15.848], [9.824, 5.782, 19.15], [3.739, 7.294, 19.822], [3.961, 0.381, 19.698], [8.911, 7.384, 21.925], [3.618, 9.137, 23.876], [8.911, 0.385, 21.926], [0.809, 2.14, 23.93], [9.669, 6.015, 15.037], [2.571, 9.213, 20.211], [1.889, 5.681, 17.092], [6.384, 0.392, 22.117], [3.658, 3.886, 21.919], [1.13, 3.889, 22.114], [4.911, 7.389, 23.504], [2.444, 4.126, 18.396], [7.499, 9.14, 22.41], [2.246, 2.14, 22.402], [9.8, 2.379, 15.249], [6.057, 2.14, 23.931], [7.581, 9.132, 20.307], [1.815, 2.444, 16.556], [4.833, 5.676, 19.052], [4.911, 0.388, 23.503], [10.163, 3.889, 23.508], [1.069, 3.032, 14.53], [4.936, 8.951, 19.256], [1.133, 7.389, 22.116], [6.384, 7.391, 22.119], [3.864, 4.028, 19.817], [4.911, 3.889, 23.503], [6.058, 5.639, 23.931], [10.052, 3.083, 18.363], [8.932, 0.12, 19.878], [7.932, 2.037, 20.093], [7.498, 2.14, 22.409], [3.616, 2.138, 23.873], [3.618, 5.641, 23.874], [0.811, 5.638, 23.929], [10.163, 7.388, 23.508], [2.681, 5.628, 20.432], [8.566, 7.247, 19.696], [3.66, 7.385, 21.918], [0.709, 7.202, 16.28], [1.808, 1.074, 14.504], [8.908, 3.888, 21.926], [7.498, 5.64, 22.411], [6.058, 9.142, 23.93], [1.401, 2.321, 18.512], [3.422, 6.154, 16.036], [0.191, 10.484, 16.464], [3.792, 1.455, 16.009], [2.455, 7.576, 14.378], [0.882, 4.8, 15.541], [7.574, 4.27, 12.461], [0.123, 0.711, 18.974], [8.787, 7.556, 14.165], [9.929, 8.77, 19.384], [8.685, 0.191, 14.617], [6.121, 5.32, 16.822], [9.511, 1.455, 17.128], [7.616, 1.934, 16.372], [0.869, 2.732, 12.558], [7.849, 0.207, 18.159], [6.082, 1.197, 12.723], [0.872, 6.472, 13.132], [8.967, 9.263, 13.003], [4.919, 0.266, 14.343], [0.567, 9.22, 14.106], [6.533, 6.236, 12.422], [5.982, 8.932, 15.937], [1.198, 9.152, 18.095]]}, "structure_after_r2SCAN": {"cell_angstrom": [10.5, 10.5, 29.0], "elements": "O O O Si O O Si O O Si Si Si O O Si Si O Si O Si O Si Si Si O O Si O Si O O O Si Si O O Si O O Si O O Si O O O O O O O O O O Si O Si Si O O Si O O O O O O O O Si O O O O Hf Hf O O O O O O O O Hf Hf O O Hf O O O Hf O O O O Hf Hf O O O O Hf O Hf O O O Hf O Hf Hf O O O O O Hf Hf Hf O O O Hf Hf O O Hf O Hf O O O Hf O Hf O O O O Hf O Hf O O Th Th O Th O O O O Th Mg O O O Mg O Th O O O O Th", "tags": "0110111100111100010000100000110111010111101111010000110011100111100010102121122122212112121111111122221112222122121112211221221112222211211222111111111111111111111111", "positions_angstrom": [[9.99, 1.163, 5.266], [7.39, 0.83, 11.055], [6.991, 9.432, 13.068], [6.334, 0.602, 7.055], [10.025, 7.896, 9.168], [7.599, 3.93, 18.187], [4.735, 4.138, 13.533], [0.829, 8.323, 11.315], [8.33, 4.993, 7.758], [7.31, 4.896, 9.022], [0.361, 2.891, 9.078], [4.52, 8.55, 9.851], [8.031, 8.882, 10.392], [1.811, 2.438, 9.811], [10.016, 8.405, 7.646], [2.273, 7.023, 6.876], [2.165, 5.665, 5.978], [5.898, 9.234, 14.207], [5.89, 4.426, 8.342], [10.462, 2.546, 6.055], [2.137, 4.033, 8.047], [7.879, 7.685, 5.832], [0.637, 6.712, 11.547], [8.198, 4.75, 6.141], [9.816, 9.944, 7.145], [5.176, 10.099, 6.503], [4.969, 8.501, 6.725], [7.59, 0.715, 6.037], [1.446, 10.246, 14.996], [7.469, 6.476, 9.524], [8.616, 7.689, 7.27], [7.714, 2.238, 13.523], [1.001, 1.851, 11.113], [8.674, 7.424, 9.998], [2.608, 6.528, 8.401], [7.718, 3.966, 10.226], [9.007, 10.452, 5.82], [1.643, 5.842, 10.609], [5.069, 7.881, 13.636], [7.004, 10.197, 10.037], [3.02, 8.977, 12.555], [3.49, 7.952, 6.281], [5.246, 6.798, 12.341], [9.486, 6.656, 11.25], [10.05, 2.145, 10.331], [3.534, 3.348, 14.307], [8.546, 9.016, 5.069], [8.43, 5.44, 15.982], [6.987, 0.029, 8.42], [0.841, 7.789, 6.925], [8.214, 6.169, 5.298], [1.482, 3.083, 5.694], [4.701, 7.306, 10.894], [8.546, 1.707, 14.771], [6.249, 7.796, 5.987], [5.566, 3.624, 6.943], [1.664, 5.283, 9.07], [4.191, 5.614, 12.88], [1.323, 0.276, 11.348], [2.477, 4.132, 6.462], [10.492, 2.224, 7.637], [9.612, 4.608, 13.521], [5.482, 9.729, 10.388], [2.985, 9.118, 9.938], [5.962, 4.581, 14.525], [5.664, 2.043, 7.256], [4.088, 3.887, 6.315], [4.992, 8.235, 8.314], [2.112, 9.348, 11.306], [6.736, 4.058, 5.894], [0.164, 4.546, 9.144], [9.41, 3.754, 5.711], [4.029, 0.312, 21.696], [6.872, 2.039, 18.093], [2.617, 5.569, 22.181], [2.768, 7.204, 18.159], [7.589, 7.383, 17.914], [9.238, 2.07, 23.661], [9.24, 9.066, 23.662], [7.928, 5.569, 20.171], [1.502, 0.32, 21.896], [6.753, 3.821, 21.896], [1.18, 9.07, 23.708], [6.776, 9.189, 17.666], [10.534, 0.319, 23.288], [2.843, 2.124, 20.047], [5.355, 3.097, 17.046], [2.618, 9.069, 22.182], [5.574, 0.451, 17.644], [9.239, 5.571, 23.663], [3.039, 0.563, 17.966], [9.148, 4.049, 19.433], [5.386, 2.134, 19.607], [5.46, 3.182, 12.443], [2.778, 9.464, 15.662], [10.165, 5.711, 18.906], [4.1, 7.22, 19.604], [4.31, 0.302, 19.488], [9.281, 7.314, 21.704], [3.988, 9.067, 23.654], [9.282, 0.314, 21.705], [1.179, 2.07, 23.709], [9.952, 5.975, 14.9], [2.926, 9.151, 19.998], [2.18, 5.615, 16.959], [6.754, 0.322, 21.896], [4.028, 3.816, 21.698], [1.5, 3.819, 21.893], [5.281, 7.319, 23.283], [2.746, 4.044, 18.208], [7.869, 9.07, 22.189], [2.616, 2.07, 22.181], [10.047, 2.308, 15.067], [6.427, 2.069, 23.71], [7.918, 9.063, 20.084], [2.086, 2.376, 16.379], [5.174, 5.613, 18.833], [5.281, 0.318, 23.282], [10.534, 3.818, 23.287], [1.317, 2.993, 14.404], [5.284, 8.881, 19.036], [1.503, 7.318, 21.895], [6.754, 7.321, 21.898], [4.203, 3.947, 19.583], [5.281, 3.819, 23.282], [6.428, 5.569, 23.71], [10.361, 2.991, 18.178], [9.273, 0.045, 19.662], [8.256, 1.963, 19.896], [7.868, 2.07, 22.188], [3.986, 2.067, 23.652], [3.988, 5.57, 23.653], [1.181, 5.568, 23.708], [10.533, 7.318, 23.287], [3.041, 5.554, 20.211], [8.903, 7.179, 19.452], [4.03, 7.315, 21.697], [1.028, 7.17, 16.128], [2.104, 1.043, 14.321], [9.278, 3.818, 21.705], [7.868, 5.57, 22.19], [6.428, 9.071, 23.709], [1.713, 2.242, 18.331], [3.691, 6.064, 15.869], [0.52, 10.457, 16.309], [4.092, 1.454, 15.849], [2.678, 7.52, 14.265], [1.147, 4.744, 15.434], [7.765, 4.277, 12.419], [0.476, 0.631, 18.822], [9.04, 7.523, 14.09], [10.257, 8.703, 19.16], [8.841, 0.139, 14.574], [6.415, 5.25, 16.661], [9.793, 1.384, 16.929], [7.85, 1.977, 16.222], [1.12, 2.718, 12.441], [8.208, 0.162, 17.932], [6.247, 1.218, 12.584], [1.021, 6.439, 13.086], [9.199, 9.24, 12.922], [5.183, 0.227, 14.195], [0.792, 9.203, 13.98], [6.727, 6.266, 12.271], [6.243, 8.858, 15.762], [1.541, 9.1, 17.904]]}, "run_times": ["melt and quench of 2 cells with the learned potential PET-MAD, 64 runs (166 atoms): 3,061 to 6,061 s each on 4 vCPUs (AMD EPYC, Intel Xeon).", "r²SCAN relaxation, 127 runs (166 atoms): 162 to 914 s each on 16 vCPUs (AMD EPYC, Intel Xeon).", "HSE06 single point, 4 runs (166 atoms): 492 to 948 s each on 16 vCPUs (AMD EPYC, Intel Xeon)."]}